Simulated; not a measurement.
{"series": "On LaF₃(0001), AlCl(CH₃)₂ hands one Cl after another to one La atom", "what_changes": "the number that the atom has already", "about": "These values are gathered from the members' own records, and the series may have further members that aren't given here. A pair of members is compared in the methods that have both. The methods disagree on it if two put it in opposite orders, each by more than any stated margin, and it's otherwise too close to tell if one is within that margin. Signs are counted likewise. A percentage is null where the mean size is within the margin. Agreement between methods doesn't show that they're right.", "quantities": [{"quantity": "the barrier from the lowest earlier minimum on the surface to the saddle, in eV", "methods_and_checks": ["A model of a step in thermal atomic layer etching. Materials and reagents are varied systematically, so this pair needn't be a known or workable etch. A star marks what is bound to the surface. Each gas is the one written molecule, though some would condense or form dimers, as those of Al and Ga do strongly. Plane-wave PAW DFT on slabs in the DFT code, with no zero-point terms. A learned potential proposed the structures, r²SCAN+rVV10 converged them, and any other method is a single point on those. This sort missed our check against the temperatures at which chlorosilanes begin to exchange Cl for F on fluoride powders, which tests only an order. Over 14 cases, the path's highest point over the free reagent in r²SCAN+rVV10 put 16 of 22 like pairs (73%) in the measured order, where the mark was 75% and chance gives 50%. No other reagent or sort of surface was tested. Si(CH₃)₄, which doesn't react, lay above SiCl₄ on 5 of the 5 fluorides that have both values, where the mark was 5 of 6. No single step's measured barrier was found. RPBE has no dispersion term, so can put a state that dispersion binds, as it does a large adsorbed molecule, far too high. The methods' agreement is therefore also counted without it. A search with twice the effort and another seed led DFT to a highest saddle or a product over 0.1 eV lower in 8 of 28 repeated cases (by up to 1.19 eV), and to another sort of outcome in 3. On bare oxides alone, it found a lower one in 4 of 7. "], "members": [{"member": "0", "note": "F* + AlCl(CH₃)₂ → Cl* + AlF(CH₃)₂. Al goes to a bridging F of the same La atom. The Al–F bond is already made at the path's start, and its forming may have a barrier. In r²SCAN+rVV10 this path's own products lie 1.0 eV above the saddle. Its own record lists a doubt. Its saddle is very loose, or another motion's. ", "r²SCAN+rVV10": 0.57, "HSE06-D3(BJ)": 0.57, "rev-vdW-DF2": 0.47, "RPBE": 0.45, "ωB97M-V": 0.48}, {"member": "1", "note": "F* + AlCl(CH₃)₂ → Cl* + AlF(CH₃)₂. Al goes to a bridging F that isn't bonded to that La atom. The Al–F bond is already made at the path's start, and its forming may have a barrier. The path starts after a move of one of the surface's F, whose barrier is unknown. In r²SCAN+rVV10 this path's own products lie 1.1 eV above the saddle. Once the gas had left, the ligand moved to another atom. Only a part of the step has a saddle."}, {"member": "2", "note": "F* + AlCl(CH₃)₂ → Cl* + AlF(CH₃)₂. Al goes to a bridging F of the same La atom. The Al–F bond is already made at the path's start, and its forming may have a barrier. In r²SCAN+rVV10 this path's own products lie 0.9 eV above the saddle. In r²SCAN+rVV10 another proposed path, which the kept run didn't follow, has a saddle 0.2 eV lower. The forms with several ligands are from one search alone. Its own record lists a doubt. Its saddle is very loose, or another motion's.", "r²SCAN+rVV10": 0.61, "HSE06-D3(BJ)": 0.62, "rev-vdW-DF2": 0.54, "RPBE": 0.5, "ωB97M-V": 0.55}], "agreement": {"margin": 0.03, "all methods but RPBE": {"on_each_member's_sign": {"agree": 2, "disagree": 0}, "on_each_pair's_order": {"agree": 1, "disagree": 0}}, "all methods": {"on_each_member's_sign": {"agree": 2, "disagree": 0}, "on_each_pair's_order": {"agree": 1, "disagree": 0}}, "HSE06-D3(BJ) against r²SCAN+rVV10": {"on_each_member's_sign": {"agree": 2, "disagree": 0}, "on_each_pair's_order": {"agree": 1, "disagree": 0}, "mean_difference": 0.005, "mean_absolute_difference_as_percent_of_the_mean_size": 0.8, "mean_absolute_difference_in_changes_between_members_as_percent_of_their_mean_size": 25.0}, "rev-vdW-DF2 against r²SCAN+rVV10": {"on_each_member's_sign": {"agree": 2, "disagree": 0}, "on_each_pair's_order": {"agree": 1, "disagree": 0}, "mean_difference": -0.085, "mean_absolute_difference_as_percent_of_the_mean_size": 14.4, "mean_absolute_difference_in_changes_between_members_as_percent_of_their_mean_size": 75.0}, "ωB97M-V against r²SCAN+rVV10": {"on_each_member's_sign": {"agree": 2, "disagree": 0}, "on_each_pair's_order": {"agree": 1, "disagree": 0}, "mean_difference": -0.075, "mean_absolute_difference_as_percent_of_the_mean_size": 12.7, "mean_absolute_difference_in_changes_between_members_as_percent_of_their_mean_size": 75.0}, "RPBE against r²SCAN+rVV10": {"on_each_member's_sign": {"agree": 2, "disagree": 0}, "on_each_pair's_order": {"agree": 1, "disagree": 0}, "mean_difference": -0.115, "mean_absolute_difference_as_percent_of_the_mean_size": 19.5, "mean_absolute_difference_in_changes_between_members_as_percent_of_their_mean_size": 25.0}}}, {"quantity": "the largest rise on the whole way from the reactants to the products, any desorption included, in eV", "methods_and_checks": ["A model of a step in thermal atomic layer etching. Materials and reagents are varied systematically, so this pair needn't be a known or workable etch. A star marks what is bound to the surface. Each gas is the one written molecule, though some would condense or form dimers, as those of Al and Ga do strongly. Plane-wave PAW DFT on slabs in the DFT code, with no zero-point terms. A learned potential proposed the structures, r²SCAN+rVV10 converged them, and any other method is a single point on those. This sort missed our check against the temperatures at which chlorosilanes begin to exchange Cl for F on fluoride powders, which tests only an order. Over 14 cases, the path's highest point over the free reagent in r²SCAN+rVV10 put 16 of 22 like pairs (73%) in the measured order, where the mark was 75% and chance gives 50%. No other reagent or sort of surface was tested. Si(CH₃)₄, which doesn't react, lay above SiCl₄ on 5 of the 5 fluorides that have both values, where the mark was 5 of 6. No single step's measured barrier was found. RPBE has no dispersion term, so can put a state that dispersion binds, as it does a large adsorbed molecule, far too high. The methods' agreement is therefore also counted without it. A search with twice the effort and another seed led DFT to a highest saddle or a product over 0.1 eV lower in 8 of 28 repeated cases (by up to 1.19 eV), and to another sort of outcome in 3. On bare oxides alone, it found a lower one in 4 of 7. "], "members": [{"member": "0", "note": "F* + AlCl(CH₃)₂ → Cl* + AlF(CH₃)₂. Al goes to a bridging F of the same La atom. The Al–F bond is already made at the path's start, and its forming may have a barrier. In r²SCAN+rVV10 this path's own products lie 1.0 eV above the saddle. Its own record lists a doubt. ", "r²SCAN+rVV10": 2.14, "HSE06-D3(BJ)": 2.15, "rev-vdW-DF2": 1.81, "RPBE": 0.9, "ωB97M-V": 2.11}, {"member": "1", "note": "F* + AlCl(CH₃)₂ → Cl* + AlF(CH₃)₂. Al goes to a bridging F that isn't bonded to that La atom. The Al–F bond is already made at the path's start, and its forming may have a barrier. The path starts after a move of one of the surface's F, whose barrier is unknown. In r²SCAN+rVV10 this path's own products lie 1.1 eV above the saddle. Once the gas had left, the ligand moved to another atom. Only a part of the step has a saddle, so this path may rise further. In r²SCAN+rVV10 it is the leaving molecule's desorption (with any later settling of the surface), after the exchange, from the most strongly bound state that a separate search found, into which no path was calculated. Along the path alone it's 1.50 eV. Its own record lists a doubt.", "r²SCAN+rVV10": 1.96, "HSE06-D3(BJ)": 1.97, "rev-vdW-DF2": 1.64, "RPBE": 0.73, "ωB97M-V": 1.92}, {"member": "2", "note": "F* + AlCl(CH₃)₂ → Cl* + AlF(CH₃)₂. Al goes to a bridging F of the same La atom. The Al–F bond is already made at the path's start, and its forming may have a barrier. In r²SCAN+rVV10 this path's own products lie 0.9 eV above the saddle. In r²SCAN+rVV10 another proposed path, which the kept run didn't follow, has a saddle 0.2 eV lower. The forms with several ligands are from one search alone. In r²SCAN+rVV10 it is the leaving molecule's desorption (with any later settling of the surface), after the exchange, from the most strongly bound state that a separate search found, into which no path was calculated. Along the path alone it's 2.00 eV. Its own record lists a doubt.", "r²SCAN+rVV10": 2.12, "HSE06-D3(BJ)": 2.14, "rev-vdW-DF2": 1.81, "RPBE": 0.91, "ωB97M-V": 2.09}], "agreement": {"margin": 0.03, "all methods but RPBE": {"on_each_member's_sign": {"agree": 3, "disagree": 0}, "on_each_pair's_order": {"agree": 2, "disagree": 0, "too_close_to_tell": 1}}, "all methods": {"on_each_member's_sign": {"agree": 3, "disagree": 0}, "on_each_pair's_order": {"agree": 2, "disagree": 0, "too_close_to_tell": 1}}, "HSE06-D3(BJ) against r²SCAN+rVV10": {"on_each_member's_sign": {"agree": 3, "disagree": 0}, "on_each_pair's_order": {"agree": 2, "disagree": 0, "too_close_to_tell": 1}, "mean_difference": 0.0133, "mean_absolute_difference_as_percent_of_the_mean_size": 0.6, "mean_absolute_difference_in_changes_between_members_as_percent_of_their_mean_size": 5.6}, "rev-vdW-DF2 against r²SCAN+rVV10": {"on_each_member's_sign": {"agree": 3, "disagree": 0}, "on_each_pair's_order": {"agree": 2, "disagree": 0, "too_close_to_tell": 1}, "mean_difference": -0.32, "mean_absolute_difference_as_percent_of_the_mean_size": 15.4, "mean_absolute_difference_in_changes_between_members_as_percent_of_their_mean_size": 11.1}, "ωB97M-V against r²SCAN+rVV10": {"on_each_member's_sign": {"agree": 3, "disagree": 0}, "on_each_pair's_order": {"agree": 2, "disagree": 0, "too_close_to_tell": 1}, "mean_difference": -0.0333, "mean_absolute_difference_as_percent_of_the_mean_size": 1.6, "mean_absolute_difference_in_changes_between_members_as_percent_of_their_mean_size": 5.6}, "RPBE against r²SCAN+rVV10": {"on_each_member's_sign": {"agree": 3, "disagree": 0}, "on_each_pair's_order": {"agree": 2, "disagree": 0, "too_close_to_tell": 1}, "mean_difference": -1.23, "mean_absolute_difference_as_percent_of_the_mean_size": 59.2, "mean_absolute_difference_in_changes_between_members_as_percent_of_their_mean_size": 16.7}}}, {"quantity": "the saddle's energy from the gas, in eV", "methods_and_checks": ["A model of a step in thermal atomic layer etching. Materials and reagents are varied systematically, so this pair needn't be a known or workable etch. A star marks what is bound to the surface. Each gas is the one written molecule, though some would condense or form dimers, as those of Al and Ga do strongly. Plane-wave PAW DFT on slabs in the DFT code, with no zero-point terms. A learned potential proposed the structures, r²SCAN+rVV10 converged them, and any other method is a single point on those. This sort missed our check against the temperatures at which chlorosilanes begin to exchange Cl for F on fluoride powders, which tests only an order. Over 14 cases, the path's highest point over the free reagent in r²SCAN+rVV10 put 16 of 22 like pairs (73%) in the measured order, where the mark was 75% and chance gives 50%. No other reagent or sort of surface was tested. Si(CH₃)₄, which doesn't react, lay above SiCl₄ on 5 of the 5 fluorides that have both values, where the mark was 5 of 6. No single step's measured barrier was found. RPBE has no dispersion term, so can put a state that dispersion binds, as it does a large adsorbed molecule, far too high. The methods' agreement is therefore also counted without it. A search with twice the effort and another seed led DFT to a highest saddle or a product over 0.1 eV lower in 8 of 28 repeated cases (by up to 1.19 eV), and to another sort of outcome in 3. On bare oxides alone, it found a lower one in 4 of 7. "], "members": [{"member": "0", "note": "F* + AlCl(CH₃)₂ → Cl* + AlF(CH₃)₂. Al goes to a bridging F of the same La atom. The Al–F bond is already made at the path's start, and its forming may have a barrier. In r²SCAN+rVV10 this path's own products lie 1.0 eV above the saddle. Its own record lists a doubt. Its saddle is very loose, or another motion's. ", "r²SCAN+rVV10": -1.37, "HSE06-D3(BJ)": -1.43, "rev-vdW-DF2": -1.15, "RPBE": -0.2, "ωB97M-V": -1.44}, {"member": "1", "note": "F* + AlCl(CH₃)₂ → Cl* + AlF(CH₃)₂. Al goes to a bridging F that isn't bonded to that La atom. The Al–F bond is already made at the path's start, and its forming may have a barrier. The path starts after a move of one of the surface's F, whose barrier is unknown. In r²SCAN+rVV10 this path's own products lie 1.1 eV above the saddle. Once the gas had left, the ligand moved to another atom. Only a part of the step has a saddle."}, {"member": "2", "note": "F* + AlCl(CH₃)₂ → Cl* + AlF(CH₃)₂. Al goes to a bridging F of the same La atom. The Al–F bond is already made at the path's start, and its forming may have a barrier. In r²SCAN+rVV10 this path's own products lie 0.9 eV above the saddle. In r²SCAN+rVV10 another proposed path, which the kept run didn't follow, has a saddle 0.2 eV lower. The forms with several ligands are from one search alone. Its own record lists a doubt. Its saddle is very loose, or another motion's.", "r²SCAN+rVV10": -1.28, "HSE06-D3(BJ)": -1.34, "rev-vdW-DF2": -1.05, "RPBE": -0.03, "ωB97M-V": -1.33}], "agreement": {"margin": 0.03, "all methods but RPBE": {"on_each_member's_sign": {"agree": 2, "disagree": 0}, "on_each_pair's_order": {"agree": 1, "disagree": 0}}, "all methods": {"on_each_member's_sign": {"agree": 1, "disagree": 0, "too_close_to_tell": 1}, "on_each_pair's_order": {"agree": 1, "disagree": 0}}, "HSE06-D3(BJ) against r²SCAN+rVV10": {"on_each_member's_sign": {"agree": 2, "disagree": 0}, "on_each_pair's_order": {"agree": 1, "disagree": 0}, "mean_difference": -0.06, "mean_absolute_difference_as_percent_of_the_mean_size": 4.5, "mean_absolute_difference_in_changes_between_members_as_percent_of_their_mean_size": 0.0}, "rev-vdW-DF2 against r²SCAN+rVV10": {"on_each_member's_sign": {"agree": 2, "disagree": 0}, "on_each_pair's_order": {"agree": 1, "disagree": 0}, "mean_difference": 0.225, "mean_absolute_difference_as_percent_of_the_mean_size": 17.0, "mean_absolute_difference_in_changes_between_members_as_percent_of_their_mean_size": 11.1}, "ωB97M-V against r²SCAN+rVV10": {"on_each_member's_sign": {"agree": 2, "disagree": 0}, "on_each_pair's_order": {"agree": 1, "disagree": 0}, "mean_difference": -0.06, "mean_absolute_difference_as_percent_of_the_mean_size": 4.5, "mean_absolute_difference_in_changes_between_members_as_percent_of_their_mean_size": 22.2}, "RPBE against r²SCAN+rVV10": {"on_each_member's_sign": {"agree": 1, "disagree": 0, "too_close_to_tell": 1}, "on_each_pair's_order": {"agree": 1, "disagree": 0}, "mean_difference": 1.21, "mean_absolute_difference_as_percent_of_the_mean_size": 91.3, "mean_absolute_difference_in_changes_between_members_as_percent_of_their_mean_size": 88.9}}}, {"quantity": "the adsorption energy, in eV", "methods_and_checks": ["A model of a step in thermal atomic layer etching. Materials and reagents are varied systematically, so this pair needn't be a known or workable etch. A star marks what is bound to the surface. Each gas is the one written molecule, though some would condense or form dimers, as those of Al and Ga do strongly. Plane-wave PAW DFT on slabs in the DFT code, with no zero-point terms. A learned potential proposed the structures, r²SCAN+rVV10 converged them, and any other method is a single point on those. This sort missed our check against the temperatures at which chlorosilanes begin to exchange Cl for F on fluoride powders, which tests only an order. Over 14 cases, the path's highest point over the free reagent in r²SCAN+rVV10 put 16 of 22 like pairs (73%) in the measured order, where the mark was 75% and chance gives 50%. No other reagent or sort of surface was tested. Si(CH₃)₄, which doesn't react, lay above SiCl₄ on 5 of the 5 fluorides that have both values, where the mark was 5 of 6. No single step's measured barrier was found. RPBE has no dispersion term, so can put a state that dispersion binds, as it does a large adsorbed molecule, far too high. The methods' agreement is therefore also counted without it. A search with twice the effort and another seed led DFT to a highest saddle or a product over 0.1 eV lower in 8 of 28 repeated cases (by up to 1.19 eV), and to another sort of outcome in 3. On bare oxides alone, it found a lower one in 4 of 7. "], "members": [{"member": "0", "note": "F* + AlCl(CH₃)₂ → Cl* + AlF(CH₃)₂. The gas is bound as an adduct, by its Al to the surface's F. Its own record lists a doubt.", "r²SCAN+rVV10": -1.94, "HSE06-D3(BJ)": -2.01, "rev-vdW-DF2": -1.62, "RPBE": -0.64, "ωB97M-V": -1.92}, {"member": "1", "note": "F* + AlCl(CH₃)₂ → Cl* + AlF(CH₃)₂. The gas is bound as an adduct, by its Al to the surface's F. Once the gas had left, the ligand moved to another atom. Its own record lists a doubt.", "r²SCAN+rVV10": -1.85, "HSE06-D3(BJ)": -1.96, "rev-vdW-DF2": -1.57, "RPBE": -0.62, "ωB97M-V": -1.85}, {"member": "2", "note": "F* + AlCl(CH₃)₂ → Cl* + AlF(CH₃)₂. The gas is bound as an adduct, by its Al to the surface's F. The forms with several ligands are from one search alone. Its own record lists a doubt.", "r²SCAN+rVV10": -1.89, "HSE06-D3(BJ)": -1.97, "rev-vdW-DF2": -1.58, "RPBE": -0.53, "ωB97M-V": -1.89}], "agreement": {"margin": 0.03, "all methods but RPBE": {"on_each_member's_sign": {"agree": 3, "disagree": 0}, "on_each_pair's_order": {"agree": 1, "disagree": 0, "too_close_to_tell": 2}}, "all methods": {"on_each_member's_sign": {"agree": 3, "disagree": 0}, "on_each_pair's_order": {"agree": 0, "disagree": 1, "too_close_to_tell": 2}}, "HSE06-D3(BJ) against r²SCAN+rVV10": {"on_each_member's_sign": {"agree": 3, "disagree": 0}, "on_each_pair's_order": {"agree": 2, "disagree": 0, "too_close_to_tell": 1}, "mean_difference": -0.0867, "mean_absolute_difference_as_percent_of_the_mean_size": 4.6, "mean_absolute_difference_in_changes_between_members_as_percent_of_their_mean_size": 44.4}, "rev-vdW-DF2 against r²SCAN+rVV10": {"on_each_member's_sign": {"agree": 3, "disagree": 0}, "on_each_pair's_order": {"agree": 2, "disagree": 0, "too_close_to_tell": 1}, "mean_difference": 0.303, "mean_absolute_difference_as_percent_of_the_mean_size": 16.0, "mean_absolute_difference_in_changes_between_members_as_percent_of_their_mean_size": 44.4}, "ωB97M-V against r²SCAN+rVV10": {"on_each_member's_sign": {"agree": 3, "disagree": 0}, "on_each_pair's_order": {"agree": 2, "disagree": 0, "too_close_to_tell": 1}, "mean_difference": 0.00667, "mean_absolute_difference_as_percent_of_the_mean_size": 0.4, "mean_absolute_difference_in_changes_between_members_as_percent_of_their_mean_size": 22.2}, "RPBE against r²SCAN+rVV10": {"on_each_member's_sign": {"agree": 3, "disagree": 0}, "on_each_pair's_order": {"agree": 1, "disagree": 1, "too_close_to_tell": 1}, "mean_difference": 1.3, "mean_absolute_difference_as_percent_of_the_mean_size": 68.5, "mean_absolute_difference_in_changes_between_members_as_percent_of_their_mean_size": 144.4}}}, {"quantity": "the reaction energy, in eV", "methods_and_checks": ["A model of a step in thermal atomic layer etching. Materials and reagents are varied systematically, so this pair needn't be a known or workable etch. A star marks what is bound to the surface. Each gas is the one written molecule, though some would condense or form dimers, as those of Al and Ga do strongly. Plane-wave PAW DFT on slabs in the DFT code, with no zero-point terms. A learned potential proposed the structures, r²SCAN+rVV10 converged them, and any other method is a single point on those. This sort missed our check against the temperatures at which chlorosilanes begin to exchange Cl for F on fluoride powders, which tests only an order. Over 14 cases, the path's highest point over the free reagent in r²SCAN+rVV10 put 16 of 22 like pairs (73%) in the measured order, where the mark was 75% and chance gives 50%. No other reagent or sort of surface was tested. Si(CH₃)₄, which doesn't react, lay above SiCl₄ on 5 of the 5 fluorides that have both values, where the mark was 5 of 6. No single step's measured barrier was found. RPBE has no dispersion term, so can put a state that dispersion binds, as it does a large adsorbed molecule, far too high. The methods' agreement is therefore also counted without it. A search with twice the effort and another seed led DFT to a highest saddle or a product over 0.1 eV lower in 8 of 28 repeated cases (by up to 1.19 eV), and to another sort of outcome in 3. On bare oxides alone, it found a lower one in 4 of 7. "], "members": [{"member": "0", "note": "F* + AlCl(CH₃)₂ → Cl* + AlF(CH₃)₂. Its own record lists a doubt.", "r²SCAN+rVV10": -0.37, "HSE06-D3(BJ)": -0.45, "rev-vdW-DF2": -0.35, "RPBE": -0.15, "ωB97M-V": -0.44}, {"member": "1", "note": "F* + AlCl(CH₃)₂ → Cl* + AlF(CH₃)₂. Once the gas had left, the ligand moved to another atom. Its own record lists a doubt.", "r²SCAN+rVV10": -0.35, "HSE06-D3(BJ)": -0.43, "rev-vdW-DF2": -0.33, "RPBE": -0.13, "ωB97M-V": -0.41}, {"member": "2", "note": "F* + AlCl(CH₃)₂ → Cl* + AlF(CH₃)₂. The forms with several ligands are from one search alone. Its own record lists a doubt.", "r²SCAN+rVV10": -0.33, "HSE06-D3(BJ)": -0.41, "rev-vdW-DF2": -0.31, "RPBE": -0.11, "ωB97M-V": -0.4}], "agreement": {"margin": 0.03, "all methods but RPBE": {"on_each_member's_sign": {"agree": 3, "disagree": 0}, "on_each_pair's_order": {"agree": 1, "disagree": 0, "too_close_to_tell": 2}}, "all methods": {"on_each_member's_sign": {"agree": 3, "disagree": 0}, "on_each_pair's_order": {"agree": 1, "disagree": 0, "too_close_to_tell": 2}}, "HSE06-D3(BJ) against r²SCAN+rVV10": {"on_each_member's_sign": {"agree": 3, "disagree": 0}, "on_each_pair's_order": {"agree": 1, "disagree": 0, "too_close_to_tell": 2}, "mean_difference": -0.08, "mean_absolute_difference_as_percent_of_the_mean_size": 22.9, "mean_absolute_difference_in_changes_between_members_as_percent_of_their_mean_size": null}, "rev-vdW-DF2 against r²SCAN+rVV10": {"on_each_member's_sign": {"agree": 3, "disagree": 0}, "on_each_pair's_order": {"agree": 1, "disagree": 0, "too_close_to_tell": 2}, "mean_difference": 0.02, "mean_absolute_difference_as_percent_of_the_mean_size": 5.7, "mean_absolute_difference_in_changes_between_members_as_percent_of_their_mean_size": null}, "ωB97M-V against r²SCAN+rVV10": {"on_each_member's_sign": {"agree": 3, "disagree": 0}, "on_each_pair's_order": {"agree": 1, "disagree": 0, "too_close_to_tell": 2}, "mean_difference": -0.0667, "mean_absolute_difference_as_percent_of_the_mean_size": 19.0, "mean_absolute_difference_in_changes_between_members_as_percent_of_their_mean_size": null}, "RPBE against r²SCAN+rVV10": {"on_each_member's_sign": {"agree": 3, "disagree": 0}, "on_each_pair's_order": {"agree": 1, "disagree": 0, "too_close_to_tell": 2}, "mean_difference": 0.22, "mean_absolute_difference_as_percent_of_the_mean_size": 62.9, "mean_absolute_difference_in_changes_between_members_as_percent_of_their_mean_size": null}}}]}